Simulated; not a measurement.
{"formula": "KMoCl6", "space_group": "Cm", "property": "Bader charges", "method": {"name": "r²SCAN+U+rVV10 (U = 2.7 eV on Mo), with Bader's analysis of the density", "program": "our DFT code", "known_error": "In our tests on over 100 crystals, our DFT code's and VASP's mean charges of an element differed by 0.01 e in the median, and by about 0.3 e at most, in perchlorates, where our DFT code's match a calculation with all the electrons."}, "notes": ["Sites are numbered by element in the order of the structure's list, and are given only where an element's atoms differ by 0.05 e or more.", "A Bader charge is not an oxidation state: in a salt it's usually smaller, and in an alloy it also counts how the atoms share the space.", "Our own script averages the atoms' charges, and gives any maximum of the density on a bond between two like atoms of a non-metal or metalloid to those atoms.", "The remaining notes are on the crystal's structure and ground state.", "r²SCAN+U+rVV10 can choose the wrong magnetic order, or give one to a crystal that really has none.", "With a U, an order of the d orbitals can distort a crystal far more than it really does."], "caution": "The crystal's structure or ground state is in some doubt; see the notes after the results.", "structure": {"cell": {"a": 10.923, "b": 7.31, "c": 7.65, "beta": 132.63}, "sites": [["K", "2a", 0, 0, 0], ["Mo", "2a", 0.2377, 0, 0.7137], ["Cl", "2a", 0.5211, 0, 0.0271], ["Cl", "2a", 0.9553, 0, 0.4022], ["Cl", "4b", 0.2114, 0.2292, 0.9049], ["Cl", "4b", 0.2658, 0.2283, 0.524]], "relaxed_in": "r²SCAN+U+rVV10 (U = 2.7 eV on Mo)", "starting_structure": "a calculated one, made by putting other elements into a structure from the Materials Project or the Crystallography Open Database and relaxing it with the learned potential PET-OMat"}, "values": {"mean_charges_e": {"K": 0.89, "Mo": 2.17, "Cl": -0.51}, "charges_of_unlike_sites_e": {"Cl1": -0.45, "Cl2": -0.44, "Cl3": -0.54, "Cl4": -0.54}, "mean_basin_volumes_Å3": {"K": 21.7, "Mo": 11.2, "Cl": 29.8}}, "ground_state": {"method": "r²SCAN+U+rVV10", "program": "our DFT code", "energy_above_hull_meV_per_atom": 30, "magnetic_order": "antiferromagnetic"}, "notes_on_the_results": {"notes": ["The basins leave out 6% of the cell, where the density is under 0.001 electrons per bohr³.", "The remaining notes are on the crystal's structure and ground state.", "The crystal's relaxation began in space group F-43m with 8 atoms in the primitive cell, and didn't keep that symmetry.", "Another structure of this formula, one built by analogy with a form of KMoBr₆, in space group C2/c, lies 15 meV per atom below the crystal.", "The gap in r²SCAN+U+rVV10 may be too narrow, but a U on Mo or W can also open a gap in a crystal that is really a metal."]}, "run_times": {"this_property": ["Our DFT code, r²SCAN+U+rVV10 single point with Bader charges (16 atoms, 96 k-points, spin-polarised): 49 s on 16 vCPUs (AMD EPYC)."]}}